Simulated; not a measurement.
{"formula": "Hf2TiPtN", "space_group": "P4/mmm", "property": "relaxed structure and formation energy", "method": {"name": "r²SCAN", "program": "dft", "known_error": "On compounds other than oxides and halides in our tests, it missed measured formation enthalpies by 0.06 eV per atom and volumes by 1.6% on average. Its competing phases and elements may have used any of our builds. Put on one zero, their energies agreed within 0.13 meV per atom in nine of ten, but about one magnetic run in fifty ended in another state."}, "notes": ["A learned potential took the relaxation's first steps, and DFT finished it. No distortion of lower symmetry was looked for, except any that an order of spins or orbitals brings, so the crystal may be unstable against one.", "The values with spin–orbit coupling rest on a further run, with no atom moved and the spins started along c. All the others leave it out.", "The hull is built from a list of measured and predicted phases of these elements, in the same method. Most of those were relaxed by a learned potential and then loosely by DFT, which in a few left the potential's cell as it was.", "In our tests the cohesive energies of 22 transition metals missed by 0.4 eV per atom on average, and a compound carries its elements' errors in proportion.", "The states at the Fermi level are averaged over about 0.1 eV.", "The formation energy is relative to hcp Hf, ω-Ti (lower in r²SCAN than its usual form), fcc Pt and N₂ molecules.", "Our list of phases has no other structure of this formula, so none was compared."], "caution": "Some of these results are doubtful; see the notes after them.", "structure": {"cell": {"a": 4.359, "c": 4.096}, "sites": [["Hf", "2e", 0, 0.5, 0.5], ["Ti", "1a", 0, 0, 0], ["Pt", "1c", 0.5, 0.5, 0], ["N", "1b", 0, 0, 0.5]], "relaxed_in": "r²SCAN", "before_relaxation": {"source": "a calculated one from the Alexandria database", "space_group": "P4/mmm", "cell": {"a": 4.384, "c": 4.096}, "sites": [["Hf", "2e", 0, 0.5, 0.5], ["Ti", "1a", 0, 0, 0], ["Pt", "1c", 0.5, 0.5, 0], ["N", "1b", 0, 0, 0.5]]}}, "values": {"formation_energy_eV_per_atom": -1.284, "energy_above_hull_meV_per_atom": 98, "cohesive_energy_eV_per_atom": 6.86, "band_gap_eV": 0.0, "states_at_fermi_level_per_eV_per_atom": 0.42, "unenhanced_sommerfeld_coefficient_mJ_per_K2_per_mol_of_atoms": 0.99, "density_g_per_cm3": 13.1, "volume_Å3_per_atom": 15.57, "magnetic_order": "antiferromagnetic", "kind_of_order_is_decided_in_this_method": false, "net_moment_μB_per_formula_unit": 0.0, "formation_energy_with_spin_orbit_eV_per_atom": -1.287, "band_gap_with_spin_orbit_eV": 0.0, "states_at_fermi_level_with_spin_orbit_per_eV_per_atom": 0.52, "dimensions_of_bonding": 3, "is_polar": false, "nearest_neighbours_Å": {"Ti–N": 2.05, "Hf–N": 2.18, "Hf–Pt": 2.99}, "neighbours": {"Hf": "2 N at 2.18 Å (180° apart), 4 Ti at 2.99 Å, 4 Pt at 2.99 Å and 4 Hf at 3.08 Å", "Ti": "2 N at 2.05 Å (180° apart), 8 Hf at 2.99 Å and 4 Pt at 3.08 Å", "Pt": "8 Hf at 2.99 Å and 4 Ti at 3.08 Å [cuboctahedron]", "N": "2 Ti at 2.05 Å and 4 Hf at 2.18 Å [NTi₂Hf₄ octahedron]"}, "lowest_mixture_of_other_formulas": [{"formula": "Hf4Pt2N", "space_group": "Fd-3m", "share_of_atoms": 0.7, "formation_energy_eV_per_atom": -1.35, "structure_is_by_analogy": true}, {"formula": "Ti2N", "space_group": "P4_2/mnm", "share_of_atoms": 0.3, "formation_energy_eV_per_atom": -1.458, "structure_is_from": "the Materials Project"}], "energy_above_that_mixture_meV_per_atom": 98}, "notes_on_the_results": {"notes": ["The magnetic order is undecided, since the lowest states are too close to rank with confidence. Only some starts reach its moments, and DFT often gives such a metal moments that the real one lacks, so this one's may not be real."]}, "run_times": {"relaxation_and_ground_state": ["The learned potential PET-MAD, first guess at the structure, which DFT may not use (5 atoms): 13 s on 4 vCPUs (AMD EPYC).", "r²SCAN single point, 18 runs: from 6 s (5 atoms, 108 k-points, spin-polarised) to 29 s (10 atoms, 320 k-points, spin-polarised, light settings) on 4 vCPUs (AMD EPYC), summing to 4.6 min.", "r²SCAN single point, 2 runs (10 atoms, spin-polarised): 12 s (600 k-points) and 16 s (384 k-points, light settings) on 16 vCPUs (AMD EPYC).", "r²SCAN relaxation, 3 runs (5 atoms): from 18 s (1,200 k-points, 4 steps) to 24 s (490 k-points, spin-polarised, 7 steps) on 4 vCPUs (AMD EPYC), summing to 64 s.", "r²SCAN relaxation (10 atoms, 600 k-points, spin-polarised, 4 steps): 23 s on 16 vCPUs (AMD EPYC).", "r²SCAN single point with band energies (10 atoms, 600 k-points, bands at 145 k-points, spin-polarised): 18 s on 16 vCPUs (AMD EPYC).", "r²SCAN single point with density of states (10 atoms, 5×5×5 k-mesh, 10×10×10 k-mesh for the density of states, spin-polarised): 14 s on 16 vCPUs (AMD EPYC).", "r²SCAN+SOC single point with density of states (10 atoms, 5×5×5 k-mesh, 10×10×10 k-mesh for the density of states): 28 s on 16 vCPUs (AMD EPYC).", "Together these used 53 vCPU-minutes."]}}